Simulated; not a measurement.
{"formula": "YAlC", "space_group": "Cmcm", "property": "vacancy", "of": {"defect": "Y vacancy", "charge": 0}, "method": {"name": "r²SCAN+rVV10 supercell, relaxed in a fixed cell", "program": "dft", "known_error": "In 25 pure metals the vacancy's energy was 0.3 eV from the measured one on average and up to 1.1 eV off; no alloy or metallic compound was checked, and of magnetic compounds only two oxides, whose O vacancies were 0.3 and 0.9 eV too high."}, "notes": ["It is in a supercell of 60 atoms that repeats every 10.1 Å.", "Its cell was run without spin, so no moment was looked for.", "In the compound the chemical potential of Y is at most its element's, and wherever it is lower, the vacancy costs less by as much."], "structure": {"cell": {"a": 3.4, "b": 11.404, "c": 5.035}, "sites": [["Y", "4c", 0, 0.1723, 0.25], ["Al", "4c", 0, 0.4293, 0.25], ["C", "4c", 0, 0.8277, 0.25]], "relaxed_in": "r²SCAN+rVV10", "starting_structure": "a calculated one from the Materials Cloud three-dimensional crystals database, as copied in the data set Massive Atomic Diversity"}, "values": {"formation_energy_with_its_atom_put_in_its_element_eV": 4.86, "the_same_with_no_atom_moved_eV": 5.74, "element_as": "hcp Y (space group P6_3/mmc, ferromagnetic in r²SCAN+rVV10, unlike the real metal; the moments lower it by about 40 meV per atom)", "change_of_net_moment_muB": null}, "ground_state": {"method": "r²SCAN+rVV10", "program": "dft", "energy_above_hull_meV_per_atom": 4, "magnetic_order": "none"}, "notes_on_the_results": {"notes": ["Relaxing moves the nearest atoms: 4 C by 0.08 to 0.25 Å outwards; 1 Al by 0.18 Å inwards.", "A learned potential (PET-OMat) gave DFT its first guess. It also pushed the atoms around this vacancy to look for other minima, and the lowest that it reached in that way led DFT to a higher form. Also relaxed: the same site from a pushed guess, 1.29 eV higher (its largest move is C's 2.64 Å and its tightest new contact is C–C at 1.31 Å)."]}, "run_times": {"this_property": ["The learned potential PET-OMat, relaxations of a supercell with a vacancy (59 atoms, 1 defect position): 40 s on 16 vCPUs (AMD EPYC).", "r²SCAN+rVV10 relaxation in a fixed cell, 3 runs (16 k-points): from 3.5 min (60 atoms, 5 steps) to 7.1 min (59 atoms, 6 steps) on 16 vCPUs, summing to 14 min.", "r²SCAN+rVV10 single point, 3 runs: from 10 s (6 atoms, 1,500 k-points) to 3.6 min (59 atoms, 150 k-points) on 16 vCPUs (AMD EPYC), summing to 4.2 min.", "r²SCAN+rVV10 single point (6 atoms, 160 k-points): 5 s on 4 vCPUs (AMD EPYC).", "Together these used 5.1 vCPU-hours.", "Its runs, timed or not, include those on the perfect crystal, but not any shared ones behind its element's energy."]}}